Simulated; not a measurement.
{"formula": "Rb3Mg2USe6", "space_group": "C2/m", "property": "altermagnetism and spin splitting", "method": {"name": "r²SCAN+rVV10", "program": "dft", "known_error": "Its classing of a given order agreed with a second analysis for all 137 antiferromagnets in our tests, so it is as sure as the calculated order and structure."}, "notes": ["These values belong to the calculated collinear order, which may well not be the real one, and another order would have others.", "The values leave out spin–orbit coupling.", "The remaining notes are on the crystal's structure and ground state.", "A partly filled 5f shell has several states in r²SCAN, and a calculation can end in one that is up to 0.1 eV per atom above the lowest, with another gap and another ranking of the magnetic orders.", "The moments on uranium are the spins alone, without the orbital moment, which opposes the spin and is usually as large or larger. The real moments on uranium, and their order, may be quite different, or they may vanish.", "r²SCAN puts the filled 5f levels of uranium too high and the empty ones too low, so the real gap may be much wider than r²SCAN's.", "With spin–orbit coupling a gap in r²SCAN+rVV10 is usually too narrow, so it needn't be nearer the real one than the gap without.", "r²SCAN+rVV10 can choose the wrong magnetic order, or give one to a crystal that really has none."], "caution": "The crystal's structure or ground state is in some doubt; see the notes after the results.", "values": {"is_altermagnet": false, "largest_spin_moment_within_a_sphere_μB": 1.36}, "structure": {"cell": {"a": 7.037, "b": 12.195, "c": 8.222, "beta": 106.53}, "sites": [["Rb", "2a", 0, 0, 0], ["Rb", "4g", 0, 0.3306, 0], ["Mg", "4h", 0, 0.1664, 0.5], ["U", "2d", 0, 0.5, 0.5], ["Se", "4i", 0.2328, 0, 0.6913], ["Se", "8j", 0.2291, 0.3344, 0.69]], "relaxed_in": "r²SCAN+rVV10", "starting_structure": "a calculated one from the Alexandria database"}, "ground_state": {"method": "r²SCAN+rVV10", "program": "dft", "energy_above_hull_meV_per_atom": 0, "magnetic_order": "antiferromagnetic"}, "notes_on_the_results": {"notes": ["In the calculated order, spins are opposed in 2/3 of the U–U pairs at 7.04 Å and in none at 8.22 Å. The real crystal's pattern can be another.", "It isn't an altermagnet, since a translation takes one spin's atoms to the other's, which makes the two spins' bands the same at every k-point. None of the orders that were searched is one.", "The remaining notes are on the crystal's structure and ground state.", "The ground state's band edges weren't searched for again with spin–orbit coupling, so its gap with that may be too wide."]}}